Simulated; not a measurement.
{"formula": "BaLaNi2Ge4", "space_group": "Amm2", "property": "optical response and colour of a metal", "method": {"name": "r²SCAN", "program": "dft", "known_error": "In our tests on 21 metals, its reflectance near 633 nm missed the measured one by 4 percentage points in the median, but by 19 to 28 in copper, TiN and AuAl₂, and in an earlier test by 38 in VN."}, "notes": ["The spectrum is that of independent particles, without local fields or spin–orbit coupling. The free electrons' damping isn't calculated, but taken as 0.1 eV. The transitions between bands are smeared by 0.1 eV, and their lifetimes, which would smooth peaks and dips, are left out.", "A reflectance is a flat surface's at normal incidence, and the colour is that of its mirror reflection in daylight. They and ε are means over polarisations. The film is free-standing and has that mean ε, and the sunlight is AM1.5G. The sphere is far smaller than the wavelength, and a value for a range is a mean over photon energy. The dip is the lowest clear local minimum from 390 to 750 nm, and its place is only rough.", "r²SCAN misplaces the f levels of La, so the transitions from or to them are unreliable.", "The lowest plasmon is taken as the first energy at which ε₁ rises through zero with an ε₂ under 2, or under 5 if that zero is sharp. The strongest peak of energy loss can lie far higher. Over 8 eV ε₁ often grazes zero, so the plasmon can be many eV wide, and another zero could have counted. Its energy hasn't been tested against measurement."], "structure": {"cell": {"a": 4.261, "b": 4.439, "c": 17.312}, "sites": [["Ba", "2a", 0, 0, 0], ["La", "2b", 0.5, 0, 0.2184], ["Ni", "2a", 0, 0, 0.7887], ["Ni", "2b", 0.5, 0, 0.4201], ["Ge", "2a", 0, 0, 0.3553], ["Ge", "2a", 0, 0, 0.6538], ["Ge", "2b", 0.5, 0, 0.5682], ["Ge", "2b", 0.5, 0, 0.8536]], "relaxed_in": "r²SCAN", "starting_structure": "a calculated one from the Open Quantum Materials Database"}, "values": {"unscreened_plasma_energy_of_free_electrons_eV": 4.15, "least_unscreened_plasma_energy_over_polarisations_eV": 2.85, "polarisation_of_plasmon_and_onset": "along a", "lowest_plasmon_eV": 12.62, "interband_onset_eV": null, "reflectance_percent": {"450 nm": 41, "550 nm": 43, "633 nm": 42, "650 nm": 42}, "permittivity_at_633_nm": {"ε1": 3.0, "ε2": 13}, "dip_in_reflectance": {"wavelength_nm": 500, "reflectance_percent": 40}, "interband_ε2": {"0.5 eV": 46, "0.75 eV": 31, "1 eV": 20, "1.25 eV": 16, "1.5 eV": 15, "2 eV": 13, "3 eV": 12, "5 eV": 8.8}, "colour_CIELAB": {"L*": 71, "a*": 1, "b*": 2, "C*": 2}, "sunlight_absorbed_by_an_opaque_piece_percent": 48, "daylight_through_a_10_nm_film_percent": 35, "width_of_hyperbolic_range_eV": 0.0, "absorption_of_a_small_sphere_in_water_um2_per_um3": {"400 to 700 nm": 16, "700 to 1350 nm": 8.6}, "mean_interband_ε2_from_800_to_2500_nm": 23}, "ground_state": {"method": "r²SCAN", "program": "dft", "energy_above_hull_meV_per_atom": 55, "magnetic_order": "none"}, "notes_on_the_results": {"notes": ["The free electrons' plasma energy is 4.15 eV (5.0 along a, 4.4 along b and 2.8 along c). The plasmon is given for light polarised along a, where the crystal conducts best. That polarisation's ε₁ first rises through zero at 1.81 eV, but with an ε₂ of 13 that is too damped to count as a plasmon. The lowest zero that is sharp, or has little loss, is the plasmon at 12.62 eV.", "For light polarised along a, the ε₂ of the transitions between bands is already over 1 at 0.3 eV, the lowest energy that is looked at, so no onset is given. A clear window, in which it stays under 1 just above the plasmon, is looked for only where the plasmon lies under 5 eV.", "At 633 nm, depending on the polarisation, it reflects 46% along a, 37% along b and 45% along c, a contrast of 9 points.", "The absorption of a small sphere of it in water has no strong, clear peak between 0.5 and 5 eV, but rises to 55 μm² per μm³ by 5 eV. The sphere's plasmon needs ε₁ near −3.5 and a small ε₂.", "From 1.35 eV to 1.81 eV, ε₁ is negative for one polarisation and positive for another, and that is the widest of several such stretches. But to count as hyperbolic it has to be larger in size than ε₂ in both, and no such range is 0.05 eV wide. Within that stretch it comes nearest at 1.65 eV, where ε is −2.5 + 15i along a, −1.2 + 11i along b and 2.6 + 15i along c."]}, "run_times": {"this_property": ["r²SCAN single point with independent-particle optics (8 atoms, 384 k-points, 192-point k-mesh for the optics, 133 bands, k·p interpolation between the k-points): 2.2 min on 4 vCPUs (AMD EPYC)."]}}